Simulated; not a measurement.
{"material": "amorphous Si₃N₄", "defect": "interstitial Br", "method": "These results are calculated by density functional theory, in the hybrid HSE06 unless a key names another functional. The film is modelled by 6 periodic cells, with no surface, which were chosen from 32 for a low energy, a wide gap and few dangling bonds. First learned NEP potentials quenched them from the melt at about 20 K/ps and a chosen density, with springs against gas molecules, and the learned PET-MAD-S 1.6 annealed those. r²SCAN then aged each by keeping whichever of over 100 local disturbances lowered it, and r²SCAN+rVV10 relaxed it to zero stress. Plain r²SCAN then relaxed its atoms once more. Each site is a random hollow of a cell. The film only relaxes about the defect, and isn't melted or annealed with it, so an impurity that was there during growth may be bonded otherwise. The search can move the defect by a bond or more, and to another place at each charge. Our plane-wave PAW DFT code relaxed each charge at fixed volume and spin, first in r²SCAN (500 eV) from distorted starts and from the neighbouring charges' structures, and then in HSE06 (450 eV) from the best of those, at Γ. Spin–orbit coupling and zero-point motion are left out. Charged cells have Kumagai and Oba's correction, and vertical levels that of Gake et al., both in our own code, with the film's dielectric constants from perturbation theory in r²SCAN, at Γ in one to three of its cells.", "known_error": "In our tests, mostly on vacancies, H and main-group guests in oxides and nitrides, a site's thermodynamic level in HSE06 moved by 0.05 eV in VASP at the same structures (root mean square), by 0.2 in a cell four times as large, and by 0.2 with 60% more starts, which moved a mean of six sites by 0.1. Most hardly moved, and a few by 1 eV or more. Those starts moved HSE06's vertical levels by 0.4 eV, and formation energies in both HSE06 and r²SCAN by 0.2, apart from two sites in Si₃N₄. Where we compared them, HSE06's gaps of such cells lay from about 1.5 eV under measured ones (SiO₂ and AlN) to about 1 over (Nb₂O₅), so whether a level near an edge is in a real film's gap isn't settled.", "check_against_measurements": "We found no measured level of an identified defect in an amorphous nitride. In HSE06, eleven vertical levels in amorphous oxides were 0.9 eV from measured absorption, photoemission and detrapping energies (root mean square), which misses our bar of 0.6, though an absorption also has the attraction that these leave out. The error in a change was 1.2 eV, against 2.1 for predicting none. HSE06's thermodynamic levels in two silicate glasses failed against redox potentials in melts: under 80% of pairs were in order, and changes were worse than predicting none. A melt compensates each charge and these cells don't, and the errors follow the defect's charge, by about 1 eV for each unit.", "definitions": "A level is the Fermi level at which two relaxed charges are equal in energy, whatever barrier lies between them. A vertical level keeps the atoms of its first charge, and has no attraction between electron and hole. Each method's edges are its own highest filled and lowest empty levels of the same cell with nothing added. They can be tail states, and they and the film's own traps can lie on the miscoordinated atoms that a fast quench leaves. U is the level at which a charge gains an electron less that at which it loses one. It is given only at sites where every carrier is on or beside the defect, so its mean needn't be the difference of the mean levels. A carrier counts as spread if under about half of it lies in a sphere of 15 atoms' volume. So small a cell can't hold a shallow, hydrogen-like state. A state with no unpaired electron is spin-restricted. Each method has its own state of each charge, which is the lowest that it found, except that one with a spread carrier has to be 0.7 eV lower to count, and one with a carrier trapped elsewhere 0.5 eV. Charges that weren't tried can be lower, as the film itself can trap further carriers. A bond is any contact within 0.45 Å of the covalent radii's sum that no third atom bridges at over 80°. Formation energies have the Fermi level at the method's own valence edge, and exchange atoms with solid Br₂. They leave out what the glass itself gained, where undoing the defect shows a gain. An atom's spin or share is that in its Voronoi cell.", "charges_tried": ["+1", "0", "−1"], "site": "3 of 6", "place_angstrom": [2.4, 8.97, 2.2], "the_host_cells_atoms_by_number_of_bonds_in_r2scan": {"N": {"2": 2, "3": 58, "4": 4}, "Si": {"4": 46, "5": 2}}, "structure_before_relaxing_made_from_the_r2scan_host": {"lattice_angstrom": [[10.363, -0.041, -0.136], [-0.044, 10.863, -0.003], [-0.137, -0.004, 10.615]], "positions_angstrom": {"N1": [3.04, 2.51, 8.43], "N2": [-0.09, 9.05, 1.24], "N3": [1.96, 9.87, 6.26], "N4": [-0.07, 11.38, 4.75], "N5": [0.28, 3.41, 8.57], "N6": [6.81, 1.57, 6.49], "N7": [0.49, 6.35, 8.91], "N8": [5.92, 7.85, 3.99], "N9": [4.31, 0.57, 6.84], "N10": [3.05, 3.86, 4.14], "N11": [4.93, 1.54, 4.39], "N12": [10.06, 4.34, 0.41], "N13": [9.51, 6.53, 1.94], "N14": [2.11, 1.58, 4.83], "N15": [7.26, 5.48, 0.38], "N16": [8.99, 7.84, 4.51], "N17": [4.69, 0.67, 9.92], "N18": [4.78, 9.0, 10.05], "N19": [0.64, 0.8, 7.42], "N20": [9.69, 5.72, 6.24], "N21": [2.15, 7.24, 5.91], "N22": [6.83, 2.34, 9.8], "N23": [4.6, 6.34, 0.4], "N24": [0.63, 3.12, 2.92], "N25": [9.13, 1.8, 0.97], "N26": [2.05, 4.66, 6.71], "N27": [8.69, 7.51, 9.84], "N28": [7.23, 5.23, 6.66], "N29": [8.1, 3.93, 2.38], "N30": [4.66, 8.51, 6.81], "N31": [4.69, 3.41, 6.43], "N32": [3.4, 6.92, 8.5], "N33": [0.88, 5.75, 4.14], "N34": [4.54, 5.79, 5.53], "N35": [4.69, 3.61, 0.44], "N36": [1.81, 2.39, 0.62], "N37": [10.05, 8.76, 7.19], "N38": [7.55, 8.2, 1.79], "N39": [2.55, 10.18, 0.77], "N40": [6.65, 3.65, 4.76], "N41": [8.69, -0.62, 2.88], "N42": [6.31, 1.79, 1.8], "N43": [3.6, 1.41, 2.37], "N44": [8.1, 1.71, 3.92], "N45": [7.56, 7.81, 6.54], "N46": [8.73, 0.95, 8.56], "N47": [0.87, 8.62, 3.64], "N48": [9.04, 2.95, 6.47], "N49": [3.75, 7.38, 2.89], "N50": [0.96, 0.48, 2.42], "N51": [7.62, 5.99, 4.08], "N52": [3.59, 9.48, 4.52], "N53": [2.67, 10.45, 8.66], "N54": [5.63, 10.14, 2.57], "N55": [8.56, 5.0, 8.76], "N56": [6.17, 7.05, 8.76], "N57": [2.23, 7.42, 0.35], "N58": [7.39, 10.55, 0.2], "N59": [5.56, 5.2, 2.7], "N60": [2.22, 4.71, 9.71], "N61": [8.18, 10.38, 5.86], "N62": [0.71, 9.08, 9.41], "N63": [2.53, 4.99, 1.76], "N64": [6.62, 9.94, 8.14], "Si65": [9.86, 1.98, 7.73], "Si66": [3.51, 10.14, 10.1], "Si67": [7.54, 6.21, 9.46], "Si68": [3.42, 2.16, 3.93], "Si69": [7.61, 0.29, 7.33], "Si70": [-0.07, 7.1, 3.56], "Si71": [3.61, 1.02, 8.36], "Si72": [1.25, 0.56, 5.87], "Si73": [4.93, 6.43, 3.76], "Si74": [6.28, 8.32, 7.52], "Si75": [5.98, 10.22, 9.72], "Si76": [1.0, 5.84, 5.91], "Si77": [5.22, 0.94, 2.8], "Si78": [3.81, 9.92, 6.21], "Si79": [7.52, 7.58, 3.44], "Si80": [2.05, 8.69, 4.9], "Si81": [8.7, 0.21, 4.36], "Si82": [7.75, 2.52, 5.39], "Si83": [1.98, 3.71, 8.28], "Si84": [2.07, 6.41, 9.5], "Si85": [8.74, 4.54, 7.14], "Si86": [10.15, 4.77, 9.37], "Si87": [2.92, 3.82, 0.46], "Si88": [9.01, 7.86, 0.9], "Si89": [2.27, 0.89, 1.43], "Si90": [0.0, 9.91, 2.71], "Si91": [6.99, 4.6, 3.44], "Si92": [5.61, 5.08, 0.93], "Si93": [0.8, 1.6, 3.7], "Si94": [5.21, 1.77, 6.05], "Si95": [1.71, 4.5, 3.22], "Si96": [7.26, 9.9, 1.81], "Si97": [1.07, 9.98, 7.97], "Si98": [3.63, 7.11, 6.8], "Si99": [0.2, 2.86, 1.2], "Si100": [5.88, 4.57, 6.0], "Si101": [3.42, 4.32, 5.73], "Si102": [7.94, 2.22, 2.23], "Si103": [5.66, 2.2, 0.15], "Si104": [3.22, 6.58, 1.46], "Si105": [8.75, 5.05, 1.27], "Si106": [8.83, 8.81, 6.04], "Si107": [4.71, 7.31, 9.63], "Si108": [1.38, 8.93, 0.37], "Si109": [10.0, 7.84, 8.69], "Si110": [8.15, 6.4, 5.68], "Si111": [8.03, 1.26, 10.16], "Si112": [4.7, 8.87, 3.36], "Br113": [2.4, 8.97, 2.2]}}, "gap_in_hse06_ev": 4.19, "gap_in_r2scan_ev": 3.3, "levels": [{"charges": "+1/0", "above_valence_edge_in_hse06_ev": 0.87, "below_conduction_edge_in_hse06_ev": 3.31, "above_valence_edge_in_r2scan_ev": 0.14}, {"charges": "0/−1", "above_valence_edge_in_hse06_ev": 0.84, "below_conduction_edge_in_hse06_ev": 3.34, "above_valence_edge_in_r2scan_ev": 0.33}, {"charges": "+1/−1", "above_valence_edge_in_hse06_ev": 0.86, "below_conduction_edge_in_hse06_ev": 3.33, "above_valence_edge_in_r2scan_ev": 0.23}], "vertical_levels": [{"from_charge": "+1", "to_charge": "0", "above_valence_edge_in_hse06_ev": 2.95, "below_conduction_edge_in_hse06_ev": 1.23}, {"from_charge": "0", "to_charge": "−1", "above_valence_edge_in_hse06_ev": 2.21, "below_conduction_edge_in_hse06_ev": 1.97}], "u_by_charge_in_hse06_ev": {"0": -0.03}, "states_in_hse06": [{"charge": "+1", "unpaired_electrons": 0, "carriers": "on or beside the defect", "lowest_of_the_charges_tried_at_fermi_levels": "below 0.86 eV", "formation_energy_in_r2scan_ev": 4.02, "correction_included_in_hse06_ev": 0.44, "bonds_of_the_added_Br": "N at 1.88, Si at 2.26 Å", "new_bonds_between_anions": ["N49–Br113 at 1.88 Å"], "other_minima": [{"uncorrected_energy_over_this_in_hse06_ev": 0.41, "unpaired_electrons": 2, "carriers": "some trapped elsewhere in the film"}], "unpaired_electrons_tried_in_either_method": [0, 2], "starts": {"HSE06": 2, "r²SCAN": 17}, "largest_force_ev_per_angstrom": 0.016, "relaxed_positions_of_atoms_that_moved_over_0.15_angstrom": {"N39": [2.48, 10.27, 0.52], "N49": [3.46, 7.0, 2.94], "N52": [3.68, 9.52, 4.83], "N53": [2.84, 10.32, 8.41], "N54": [5.97, 10.39, 2.93], "N63": [2.45, 4.81, 1.7], "Si77": [5.33, 1.11, 2.84], "Si78": [3.68, 9.94, 6.62], "Si96": [7.38, 9.96, 1.88], "Si104": [3.1, 6.33, 1.36], "Si112": [5.04, 9.3, 3.84], "Br113": [3.64, 8.71, 2.18]}}, {"charge": "0", "unpaired_electrons": 1, "carriers": "on or beside the defect", "formation_energy_in_r2scan_ev": 4.15, "bonds_of_the_added_Br": "Si at 2.16, Si at 2.65 Å", "atoms_with_most_spin": [{"atom": "N49", "spin": 0.56, "from_the_added_atom_angstrom": 2.4, "bonds": "Si at 1.71, Si at 1.73 Å"}, {"atom": "Br113", "spin": 0.28}], "unpaired_electrons_tried_in_either_method": [1], "starts": {"HSE06": 1, "r²SCAN": 21}, "largest_force_ev_per_angstrom": 0.014, "relaxed_positions_of_atoms_that_moved_over_0.15_angstrom": {"N39": [2.36, 10.38, 0.36], "N41": [8.84, -0.59, 2.87], "N49": [3.37, 6.87, 3.13], "N52": [3.7, 9.49, 4.82], "N53": [2.84, 10.3, 8.35], "N54": [6.04, 10.39, 3.0], "Si66": [3.51, 10.14, 9.91], "Si77": [5.34, 1.08, 2.85], "Si78": [3.68, 9.92, 6.59], "Si96": [7.39, 9.97, 1.89], "Si97": [0.97, 9.93, 7.85], "Si104": [3.11, 6.47, 1.47], "Si112": [5.02, 9.23, 3.78], "Br113": [3.76, 8.98, 2.04]}}, {"charge": "−1", "unpaired_electrons": 0, "lowest_of_the_charges_tried_at_fermi_levels": "above 0.86 eV", "formation_energy_in_r2scan_ev": 4.49, "correction_included_in_hse06_ev": -0.07, "bonds_of_the_added_Br": "Si at 2.13, Si at 2.74 Å", "other_minima": [{"uncorrected_energy_over_this_in_hse06_ev": 0.14, "unpaired_electrons": 0}], "unpaired_electrons_tried_in_either_method": [0], "starts": {"HSE06": 2, "r²SCAN": 12}, "largest_force_ev_per_angstrom": 0.044, "relaxed_positions_of_atoms_that_moved_over_0.15_angstrom": {"N18": [4.71, 9.02, 9.75], "N39": [2.42, 10.28, 0.58], "N41": [8.88, -0.6, 2.87], "N47": [0.98, 8.5, 3.49], "N49": [3.36, 6.99, 3.24], "N54": [6.21, 10.47, 3.19], "Si77": [5.37, 1.08, 2.9], "Si78": [3.66, 9.88, 6.28], "Si80": [2.47, 8.14, 4.31], "Si96": [7.41, 9.98, 1.9], "Si112": [5.12, 9.24, 3.69], "Br113": [4.53, 9.0, 1.65]}}]}